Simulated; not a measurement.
{"formula": "Ba6Sb2PN", "space_group": "P2_1/c", "property": "Bader charges", "method": {"name": "r²SCAN+rVV10, with Bader's analysis of the density", "program": "our DFT code", "known_error": "In our tests on over 100 crystals, our DFT code's and VASP's mean charges of an element differed by 0.01 e in the median, and by about 0.3 e at most, in perchlorates, where our DFT code's match a calculation with all the electrons."}, "notes": ["A Bader charge is not an oxidation state: in a salt it's usually smaller, and in an alloy it also counts how the atoms share the space.", "Our own script averages the atoms' charges, and gives any maximum of the density on a bond between two like atoms of a non-metal or metalloid to those atoms.", "The values leave out spin–orbit coupling.", "The remaining notes are on the crystal's structure and ground state.", "Without spin–orbit coupling, a narrow gap in r²SCAN+rVV10 of a compound of Sb, Te, Hg or Tl can be too wide as well as too narrow."], "structure": {"cell": {"a": 7.938, "b": 8.264, "c": 13.902, "beta": 124.57}, "sites": [["Ba", "4e", 0.1838, 0.0258, 0.265], ["Ba", "4e", 0.2566, 0.6872, 0.0422], ["Ba", "4e", 0.36, 0.2144, 0.0447], ["Sb", "4e", 0.2666, 0.0564, 0.7504], ["P", "2a", 0, 0, 0], ["N", "2d", 0.5, 0, 0.5]], "relaxed_in": "r²SCAN+rVV10", "starting_structure": "a calculated one from the Alexandria database"}, "values": {"mean_charges_e": {"Ba": 1.26, "Sb": -1.89, "P": -1.9, "N": -1.9}, "mean_basin_volumes_Å3": {"Ba": 31.4, "Sb": 62.7, "P": 39.9, "N": 21.5}}, "ground_state": {"method": "r²SCAN+rVV10", "program": "our DFT code", "energy_above_hull_meV_per_atom": 64, "magnetic_order": "none"}, "run_times": {"this_property": ["Our DFT code, r²SCAN+rVV10 single point with Bader charges (20 atoms, 60 k-points): 23 s on 16 vCPUs (AMD EPYC)."]}}